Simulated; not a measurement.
{"material": "Al(111) on O-ended PtCoO₂(0001) (delafossite structure)", "family": "metal films on ceramics with which they would react", "design": {"metal": "Al(111)", "substrate": "PtCoO2(0001):O"}, "interface": "Al(111) on O-ended PtCoO₂(0001) (delafossite structure)", "metal_structure": "fcc", "model": "A clean film on a clean face, at 0 K. It is strained to a common cell with at least six of its atoms to a layer, and never to a smaller one or a multiple of that, even where the two lattices match, so it usually meets the face at many different sites. The work of adhesion is the work to part them, or twice the metal's surface energy if that is less. The contact angle follows from it by the Young–Dupré equation.", "method": "r²SCAN+rVV10 with PAW at 450 eV, in the DFT code. The learned potential PET-MAD searched for the face's reconstruction and the film's placing, and DFT relaxed the lowest that it found, with the ceramic's lower half held and the film's outer layers rigid. There is no dipole correction. Each material's crystal and surface energy, and an insulator's band edges, were calculated once beforehand, and aren't among this design's timed runs.", "check_against_measurements": {"summary": "This method failed its check. On 45 pairs that would react, changes in the work of adhesion were 1.3 J/m² from those of liquid drops, mostly read at second hand, where 0.45 was allowed and predicting none gives 0.94. Under half of the large changes had the right sign. The drops' works were divided by 0.78, for temperature. A real drop lies on the products of its reaction, while this film lies on the unreacted crystal. The angle was not scored, and the height and any barrier are unchecked.", "properties": {}}, "warnings": ["This face's ending names its highest atoms, or an ionic crystal's highest cation, which needn't make up its whole outer plane."], "caution": "Some of these results are doubtful; see the notes after them.", "work_of_adhesion_J_per_m2": 2.06, "work_to_part_J_per_m2": 4.24, "work_to_part_before_sides_relax_J_per_m2": 4.96, "work_to_part_by_PET_MAD_J_per_m2": 3.74, "given_back_as_sides_relax_J_per_m2": {"film": 0.29, "ceramic": 0.43}, "contact_angle_degrees": 0, "metal_surface_energy_J_per_m2": 1.03, "ceramic_surface_energy_mean_of_both_faces_J_per_m2": 2.87, "first_layer_above_highest_ceramic_atom_angstrom": 1.83, "first_layer_to_nearest_ceramic_atom": {"Al–Pt": {"least_angstrom": 6.02, "mean_angstrom": 6.04, "film_atoms": 7, "film_atoms_near_the_least": 7, "near_means_within_angstrom": 0.35}, "Al–O": {"least_angstrom": 1.84, "mean_angstrom": 1.85, "film_atoms": 7, "film_atoms_near_the_least": 7, "near_means_within_angstrom": 0.35}, "Al–Co": {"least_angstrom": 3.26, "mean_angstrom": 3.29, "film_atoms": 7, "film_atoms_near_the_least": 7, "near_means_within_angstrom": 0.35}}, "in_the_top_angstrom_of_a_cell_of_the_bare_face": "1 O and 1 Co", "area_angstrom2": 47.9, "film_principal_strains": [-0.0034, -0.0034], "angle_as_laid_between_film_shortest_in_plane_bond_and_face_shortest_repeat_degrees": 21.8, "k_mesh": [4, 4, 1], "crystals": ["PtCoO₂ is indexed in R-3m, with a = 2.811 Å, c = 17.763 Å, as DFT relaxed it. It started from the Materials Project's entry mp-19210, which PET-MAD relaxed first."], "registry": "Every atom of the first layer ends atop one O of the ceramic, within 0.04 Å sideways.", "structure_relaxed_by_PET_MAD": {"cell_angstrom": [[-7.028, 2.435, 0.0], [1.406, -7.304, 0.0], [0.0, 0.0, 30.02]], "elements": ["Pt", "Pt", "Pt", "Pt", "Pt", "Pt", "Pt", "O", "O", "O", "O", "O", "O", "O", "Co", "Co", "Co", "Co", "Co", "Co", "Co", "O", "O", "O", "O", "O", "O", "O", "Pt", "Pt", "Pt", "Pt", "Pt", "Pt", "Pt", "O", "O", "O", "O", "O", "O", "O", "Co", "Co", "Co", "Co", "Co", "Co", "Co", "O", "O", "O", "O", "O", "O", "O", "Al", "Al", "Al", "Al", "Al", "Al", "Al", "Al", "Al", "Al", "Al", "Al", "Al", "Al", "Al", "Al", "Al", "Al", "Al", "Al", "Al", "Al", "Al", "Al", "Al", "Al", "Al", "Al"], "positions_angstrom": [[-1.404, -4.064, 5.5], [-2.809, -1.63, 5.5], [-4.215, 0.805, 5.5], [-5.621, -1.63, 5.5], [0.002, -1.63, 5.5], [0.002, -6.499, 5.5], [-4.215, -4.064, 5.5], [-1.405, -4.057, 7.541], [-2.811, -1.623, 7.541], [-4.216, 0.812, 7.541], [-5.622, -1.623, 7.541], [0.001, -1.623, 7.541], [0.001, -6.492, 7.541], [-4.216, -4.057, 7.541], [-2.811, -4.869, 8.509], [-4.216, -2.434, 8.509], [-5.622, 0.0, 8.509], [0.001, -4.869, 8.509], [-1.405, -2.434, 8.509], [-2.811, 0.0, 8.509], [-5.622, -4.869, 8.509], [-2.811, -3.246, 9.483], [-4.217, -0.812, 9.483], [-5.623, 1.623, 9.483], [-0.0, -3.246, 9.483], [-1.406, -0.812, 9.483], [-1.406, -5.681, 9.483], [-5.623, -3.246, 9.483], [-2.816, -3.249, 11.484], [-4.222, -0.816, 11.485], [-5.628, 1.618, 11.484], [-0.006, -3.25, 11.485], [-1.411, -0.815, 11.485], [-1.412, -5.685, 11.485], [-5.63, -3.25, 11.484], [-2.818, -3.249, 13.495], [-4.224, -0.817, 13.498], [-5.63, 1.616, 13.495], [-0.009, -3.251, 13.497], [-1.415, -0.815, 13.498], [-1.416, -5.687, 13.498], [-5.634, -3.251, 13.495], [-1.415, -4.063, 14.448], [-2.819, -1.627, 14.451], [-4.226, 0.805, 14.451], [-5.632, -1.629, 14.448], [-0.009, -1.628, 14.448], [-0.011, -6.497, 14.451], [-4.226, -4.063, 14.443], [-2.823, -4.874, 15.461], [-4.224, -2.44, 15.461], [-5.633, -0.005, 15.473], [-0.01, -4.871, 15.474], [-1.413, -2.438, 15.474], [-2.821, -0.003, 15.487], [-5.632, -4.87, 15.462], [-5.638, -4.841, 17.315], [-7.02, -2.426, 17.321], [-11.227, -0.011, 17.314], [-5.65, 0.01, 17.322], [-7.037, -7.324, 17.321], [-8.446, -4.871, 17.344], [-2.841, -4.89, 17.313], [-5.23, -5.36, 19.969], [-7.427, -3.631, 19.833], [-9.65, -1.848, 19.968], [-4.857, -2.564, 19.968], [-7.045, -0.822, 19.788], [-7.885, -6.391, 19.834], [-3.016, -7.051, 19.838], [-4.637, -6.847, 22.217], [-6.846, -5.108, 22.217], [-9.055, -3.369, 22.217], [-4.236, -4.065, 22.217], [-6.444, -2.326, 22.217], [-8.654, -0.587, 22.217], [-3.834, -1.282, 22.217], [-5.842, -3.833, 24.52], [-8.051, -2.094, 24.52], [-10.26, -0.355, 24.52], [-5.44, -1.05, 24.52], [-6.244, -6.616, 24.52], [-8.453, -4.876, 24.52], [-3.633, -5.572, 24.52]]}, "structure_relaxed_by_DFT": {"cell_angstrom": [[-7.028, 2.435, 0.0], [1.406, -7.304, 0.0], [0.0, 0.0, 30.02]], "elements": ["Pt", "Pt", "Pt", "Pt", "Pt", "Pt", "Pt", "O", "O", "O", "O", "O", "O", "O", "Co", "Co", "Co", "Co", "Co", "Co", "Co", "O", "O", "O", "O", "O", "O", "O", "Pt", "Pt", "Pt", "Pt", "Pt", "Pt", "Pt", "O", "O", "O", "O", "O", "O", "O", "Co", "Co", "Co", "Co", "Co", "Co", "Co", "O", "O", "O", "O", "O", "O", "O", "Al", "Al", "Al", "Al", "Al", "Al", "Al", "Al", "Al", "Al", "Al", "Al", "Al", "Al", "Al", "Al", "Al", "Al", "Al", "Al", "Al", "Al", "Al", "Al", "Al", "Al", "Al", "Al"], "positions_angstrom": [[-1.404, -4.064, 5.5], [-2.809, -1.63, 5.5], [-4.215, 0.805, 5.5], [-5.621, -1.63, 5.5], [0.002, -1.63, 5.5], [0.002, -6.499, 5.5], [-4.215, -4.064, 5.5], [-1.405, -4.057, 7.541], [-2.811, -1.623, 7.541], [-4.216, 0.812, 7.541], [-5.622, -1.623, 7.541], [0.001, -1.623, 7.541], [0.001, -6.492, 7.541], [-4.216, -4.057, 7.541], [-2.811, -4.869, 8.509], [-4.216, -2.434, 8.509], [-5.622, 0.0, 8.509], [0.001, -4.869, 8.509], [-1.405, -2.434, 8.509], [-2.811, 0.0, 8.509], [-5.622, -4.869, 8.509], [-2.811, -3.246, 9.483], [-4.217, -0.812, 9.483], [-5.623, 1.623, 9.483], [0.0, -3.246, 9.483], [-1.406, -0.812, 9.483], [-1.406, -5.681, 9.483], [-5.623, -3.246, 9.483], [-2.81, -3.244, 11.468], [-4.216, -0.811, 11.47], [-5.622, 1.622, 11.468], [-0.0, -3.246, 11.47], [-1.406, -0.81, 11.47], [-1.407, -5.681, 11.47], [-5.624, -3.245, 11.468], [-2.809, -3.242, 13.462], [-4.216, -0.811, 13.467], [-5.622, 1.621, 13.462], [-0.001, -3.245, 13.467], [-1.407, -0.808, 13.467], [-1.408, -5.681, 13.467], [-5.628, -3.244, 13.462], [-1.407, -4.056, 14.422], [-2.81, -1.62, 14.424], [-4.218, 0.81, 14.425], [-5.624, -1.622, 14.422], [-0.001, -1.621, 14.422], [-0.004, -6.49, 14.425], [-4.218, -4.056, 14.411], [-2.816, -4.87, 15.427], [-4.215, -2.436, 15.428], [-5.626, -0.001, 15.448], [-0.002, -4.865, 15.45], [-1.402, -2.434, 15.448], [-2.812, 0.002, 15.462], [-5.624, -4.864, 15.428], [-5.633, -4.831, 17.272], [-7.016, -2.42, 17.304], [-11.205, -0.004, 17.271], [-5.642, 0.008, 17.302], [-7.026, -7.315, 17.302], [-8.438, -4.87, 17.331], [-2.84, -4.893, 17.271], [-5.202, -5.373, 19.854], [-7.425, -3.631, 19.751], [-9.637, -1.823, 19.855], [-4.869, -2.57, 19.85], [-7.041, -0.819, 19.708], [-7.87, -6.379, 19.76], [-2.998, -7.056, 19.75], [-4.64, -6.849, 22.082], [-6.849, -5.11, 22.082], [-9.058, -3.371, 22.082], [-4.239, -4.067, 22.082], [-6.448, -2.328, 22.082], [-8.656, -0.588, 22.082], [-3.837, -1.284, 22.082], [-5.845, -3.835, 24.386], [-8.054, -2.096, 24.386], [-10.263, -0.357, 24.386], [-5.444, -1.052, 24.386], [-6.247, -6.617, 24.386], [-8.456, -4.878, 24.386], [-3.636, -5.574, 24.386]]}, "work_of_adhesion_is_capped": "The calculated work to part is larger than the metal's own work of cohesion, so the work of adhesion is the latter. The work to part is the interface's, and a margin of under about 0.1 J/m² doesn't settle which would break first.", "notes_on_the_results": {"known_limit": "There is no Hubbard U, and no spin unless the metal is a magnet, so the oxide's metal ions at the cut face may be poorly described. ", "warnings": ["The first layer's atoms have moved sideways against one another by 1.0 Å in rms, so that layer has turned or rearranged under the rest of the film, and the results are for that structure. In PET-MAD this placing takes 3.74 J/m² to part, against a median of 3.74 for all 16.", "Relaxed from where they part, the two sides would give 4.52 J/m². The work to part is less, since a side lies lower when it's relaxed as it was first made.", "By PET-MAD's energies of known phases, these two would react, by 1.36 eV an atom. This is their contact before any new phase has grown."]}, "run_times": ["search of a film's placings with PET-MAD (84 atoms): 70 s on 16 vCPUs (AMD EPYC).", "r²SCAN+rVV10 relaxation of a slab, 5 runs (28 to 84 atoms): 27 to 233 s each on 16 vCPUs (AMD EPYC, Intel Xeon)."]}